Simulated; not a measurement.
{"formula": "C2H8AuBrN4S2", "space_group": "C2/c", "property": "band gap", "method": {"name": "HSE06, without phonons or spin–orbit coupling, but for the values that name the coupling", "program": "dft", "known_error": ""}, "notes": ["The change that spin–orbit coupling makes to the gap is from HSE06 made self-consistent with it."], "values": {"band_gap_eV": 3.83, "gap_type": "direct", "valence_top_at": "Γ", "conduction_bottom_at": "Γ", "least_direct_gap_eV": 3.83, "band_gap_with_spin_orbit_eV": 3.61, "least_direct_gap_with_spin_orbit_eV": 3.61}, "structure": {"cell": {"a": 8.613, "b": 16.118, "c": 6.469, "beta": 98.06}, "sites": [["Au", "4a", 0, 0, 0], ["C", "8f", 0.2414, 0.1375, 0.206], ["N", "8f", 0.1823, 0.4298, 0.718], ["N", "8f", 0.2127, 0.2889, 0.7165], ["H", "8f", 0.1024, 0.4254, 0.5864], ["H", "8f", 0.1213, 0.284, 0.5997], ["H", "8f", 0.2141, 0.4866, 0.7746], ["H", "8f", 0.2219, 0.2623, 0.2418], ["S", "8f", 0.0888, 0.1343, 0.003], ["Br", "4e", 0, 0.3689, 0.25]], "relaxed_in": "r²SCAN+rVV10", "starting_structure": "a measured one from the Crystallography Open Database"}, "ground_state": {"method": "r²SCAN+rVV10", "program": "dft", "energy_above_hull_meV_per_atom": 49, "band_gap_eV": 3.18, "band_gap_with_spin_orbit_eV": 2.96, "magnetic_order": "none"}, "run_times": {"this_property": ["HSE06 single point with band energies (36 atoms, 12 k-points, bands at 4 k-points): 25 s on 16 vCPUs (AMD EPYC).", "HSE06 single point (36 atoms, 12 k-points): 13 s on 16 vCPUs (AMD EPYC).", "HSE06+SOC single point (36 atoms, 12 k-points): 95 s on 16 vCPUs (AMD EPYC).", "Together these used 35 vCPU-minutes."]}}